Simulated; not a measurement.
{"formula": "Cu3Sb2", "space_group": "Ibam", "property": "Mössbauer parameters", "of": {"nucleus": "121Sb"}, "method": {"name": "r²SCAN", "program": "dft", "known_error": "In our tests its isomer shifts missed 16 measured ones by 0.5 mm/s on average, and its quadrupole couplings missed 83 measured ones of various elements, three of them Sb's, by 10% in the median."}, "notes": ["The parameters are for atoms at rest. Velocities are for the γ ray of 37.13 keV. The coupling is eQVzz, for the ground level's tabulated quadrupole moment Q of −543 mb (Stone, IAEA, INDC(NDS)-0833, 2021).", "The isomer shift is against InSb, from the density at the nucleus by a straight line that is fitted to the measured shifts of 16 sites. In our tests that line put InSb itself at +0.47 mm/s, and not at zero. How well it ranks similar crystals hasn't been tested.", "Spin–orbit coupling is left out, which can move the gradients at and beside Sb. In our tests it moved some heavy elements' by next to nothing, and Bi's in Bi₂Se₃ by over half."], "caution": "Some of these results are doubtful; see the notes after them.", "structure": {"cell": {"a": 6.044, "b": 10.833, "c": 5.465}, "sites": [["Cu", "4a", 0, 0, 0.25], ["Cu", "8j", 0.2142, 0.3826, 0], ["Sb", "8j", 0.2165, 0.6394, 0]], "relaxed_in": "r²SCAN", "starting_structure": "a calculated one from the Alexandria database"}, "values": {"sites": {"Sb": {"isomer_shift_mm_per_s": -0.67, "quadrupole_coupling_mm_per_s": -1.34, "Vzz_1e21_V_per_m2": 3.05, "asymmetry": 0.62, "Vzz_axis": "along c (towards a neighbouring Cu)"}}}, "ground_state": {"method": "r²SCAN", "program": "dft", "energy_above_hull_meV_per_atom": 87, "magnetic_order": "none"}, "notes_on_the_results": {"notes": ["At Sb, a coarser mesh of k-points changes the quadrupole coupling by 0.08 mm/s.", "By Löwdin's projections, Sb's valence shell holds 1.79 s and 3.72 p electrons, of which the p orbital along the axis of Vzz holds 1.22 electrons, and the two across it 1.25 each on average. These counts move charge from anions to cations, so they compare only between sites with like neighbours, and to about 0.03 electron. In our tests an imbalance of under 0.2 electron followed the gradient poorly. In a few test crystals an s electron was worth about −19 mm/s of shift, and a p electron +1.", "The remaining notes are on the crystal's structure and ground state.", "The crystal's relaxation began in space group C2/c with 10 atoms in the primitive cell, and ended within 0.03 Å of the higher symmetry of space group Ibam."]}, "run_times": {"this_property": ["r²SCAN single point with electric field gradients, 2 runs (10 atoms): 56 s (1,188 k-points) and 65 s (2,400 k-points) on 16 vCPUs (Intel Xeon).", "r²SCAN single point (10 atoms, 480 k-points): 43 s on 16 vCPUs (Intel Xeon).", "Together these used 44 vCPU-minutes."]}}